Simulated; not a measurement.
{"formula": "Lu6Ni2Ga", "space_group": "Immm", "property": "Bader charges", "method": {"name": "r²SCAN, with Bader's analysis of the density", "program": "our DFT code", "known_error": "In our tests on over 100 crystals, our DFT code's and VASP's mean charges of an element differed by 0.01 e in the median, and by about 0.3 e at most, in perchlorates, where our DFT code's match a calculation with all the electrons."}, "notes": ["Sites are numbered by element in the order of the structure's list, and are given only where an element's atoms differ by 0.05 e or more.", "A Bader charge is not an oxidation state: in a salt it's usually smaller, and in an alloy it also counts how the atoms share the space.", "Our own script averages the atoms' charges, and gives any maximum of the density on a bond between two like atoms of a non-metal or metalloid to those atoms.", "Electrons between the atoms, as in an electride, count as an atom's unless the density has a maximum there."], "values": {"mean_charges_e": {"Lu": 1.02, "Ni": -1.97, "Ga": -2.15}, "charges_of_unlike_sites_e": {"Lu1": 0.83, "Lu2": 1.09, "Lu3": 1.13, "Ga1": -2.31, "Ga2": -2.0}, "mean_basin_volumes_Å3": {"Lu": 20.0, "Ni": 23.9, "Ga": 33.5}}, "structure": {"cell": {"a": 9.072, "b": 9.244, "c": 9.605}, "sites": [["Lu", "8l", 0, 0.3018, 0.2372], ["Lu", "8m", 0.1966, 0, 0.1735], ["Lu", "8n", 0.2815, 0.3191, 0], ["Ni", "4g", 0, 0.1497, 0], ["Ni", "4i", 0, 0, 0.3787], ["Ga", "2b", 0, 0.5, 0.5], ["Ga", "2d", 0.5, 0, 0.5]], "relaxed_in": "r²SCAN", "starting_structure": "a calculated one from the Materials Project"}, "ground_state": {"method": "r²SCAN", "program": "our DFT code", "energy_above_hull_meV_per_atom": 0, "magnetic_order": "none"}, "run_times": {"this_property": ["Our DFT code, r²SCAN single point with Bader charges (18 atoms, 6×6×6 k-mesh): 37 s on 16 vCPUs (AMD EPYC)."]}}